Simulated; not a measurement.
{"title": "On InF₃(01-12), one In atom takes 1 OCH₃ in exchange for the surface's halide", "sort": "ligand exchange", "process": "A model of a step in thermal atomic layer etching. Materials and reagents are varied systematically, so this pair needn't be a known or workable etch.", "surface": "InF₃(01-12). The reacting atom is one of the top In atoms, chosen for its low coordination. It starts with 6 F as neighbours, of which no F is terminal.", "notation": "Each energy is that of its equation's right side less the left, so it's negative where energy is released. What isn't in square brackets is a gas.", "series": [{"series": "On fluorides and fluorinated surfaces, a metal atom takes 1 OCH₃ in exchange for the surface's halide", "what_changes": "the surface", "here": "InF₃(01-12)"}, {"series": "On InF₃(01-12), one In atom takes 1 of an anionic ligand in exchange for the surface's halide", "what_changes": "the ligand", "here": "OCH₃"}, {"series": "On InF₃(01-12), one In atom takes one OCH₃ after another", "what_changes": "their number", "here": 1}], "method": {"slab": "The slab was cut from the crystal, at r²SCAN+rVV10's lattice, as a stoichiometric and nonpolar one whose ending the learned potential PET-MAD chose. Both its sides were relaxed in r²SCAN+rVV10 before its lowest atoms were held. As it relaxed, the face rebuilt itself, so that its top octahedra share edges in pairs, and none has a terminal F. For this record DFT relaxed all but the 24 held atoms of the slab's 96 (In₂₄F₇₂), in a periodic cell of 11.46 by 11.74 Å at 61° (1.17 nm²) that is 30 Å high.", "dft": "Plane-wave PAW DFT in our DFT code, with a cutoff of 570 eV (around which the plane waves fade out), the Γ point alone, Gaussian smearing of 0.02 eV and a dipole correction. Each gas is one molecule in a box, at the same cutoff. Structures were converged on r²SCAN+rVV10's own forces, to 0.03 eV/Å unless a doubt says otherwise, by our optimiser, in which a learned potential only chooses the next point. Each energy is then a single point with a search for lower electronic states, magnetic ones included. The values in HSE06-D3(BJ), rev-vdW-DF2, RPBE and ωB97M-V are such single points on r²SCAN+rVV10's structures, and not those methods' own minima or saddles. RPBE has no dispersion term, so can put a state that dispersion binds, as it does a large adsorbed molecule, far too high.", "search": "Each changed surface was searched with the potential PET-MAD-S 1.6, learned from r²SCAN without spin, with D3(BJ) added, in 144 to 480 relaxations from random starts, short hot dynamics, ligands placed anew and hops of anions. Only forms in which every ligand is whole and bonded to the reacting atom, and no other metal atom has moved by over 1.6 Å, were counted. Those counts include a deeper search, from new starts and with more moves of anions, for the surface without its In atom and 3 F. The vacancy was also searched without the limit on moves, which found nothing over 0.1 eV below the given form. More starts were then made from these states' forms and their relatives' (with other ligands, or more or fewer, on this slab or a like one), and most were first relaxed and ranked with a second learned potential. Such a start led DFT to the given form of [the surface without its In atom and 3 F]. This record's counts and times leave out that ranking, and the starts that weren't kept. Molecules' shapes and spins were searched with the learned potential OrbMol-v2. DFT relaxed the lowest one or few of each, and its own lowest is given. A lower form may exist.", "crystal": "The bulk crystal is InF₃ in the space group R-3c, relaxed in r²SCAN+rVV10, with a 5×5×5 mesh of k-points."}, "known_errors": ["This sort missed our check against the temperatures at which chlorosilanes and TiCl₄ begin to etch fluoride powders, which tests only an order. Over 17 cases, the energy of an atom's whole removal from one flat face in r²SCAN+rVV10 put 28 of 38 like pairs (74%) in the measured order, where the mark was 75% and chance gives 50%. Those cases rest on seven slabs, and no other ligand or sort of surface was tested.", "A search with twice the effort and another seed led DFT to a form of one of the changed surfaces over 0.1 eV lower in 11 of 46 repeated cases (by up to 1.33 eV). Those repeats were made without any deeper search. On halides, slabs with 1.5 to 2.1 times the atoms changed 12 cases' energies by 0.076 eV on average (2.1% of their mean size), and by at most 0.22. VASP, on the same structures and where it found the same total moments, changed 26 cases' energies by 0.035 eV on average (1.3% of their mean size), and by at most 0.18. A finer k-mesh changed 24 cases' energies by 0.007 eV on average (0.2% of their mean size), and by at most 0.08.", "With two or more ligands on the atom, one search alone can miss a far lower form. ", "Molecules and crystals passed our check of the changes between like cases, against measured or tabulated enthalpies, which include the vibrations that these energies lack. r²SCAN+rVV10's mean errors, with their shares of the enthalpies' mean size, were 0.17 eV (5%) for 19 sublimations of halides, 0.10 eV (9%) for 13 gaseous dimers and adducts, 0.31 eV (33%) for 9 gas reactions that each exchange two to four F for Cl (half of it from InF₃ alone) and 0.33 eV (35%) for 4 reactions that form gaseous acetylacetonates. In the first two groups its values mostly lie above the enthalpies. On r²SCAN+rVV10's structures the four shares were 4, 8, 50 and 52% in HSE06-D3(BJ); 11, 10, 39 and 46% in rev-vdW-DF2; 43, 42, 41 and 53% in RPBE; 4, 5, 35 and 24% in ωB97M-V.", "Energies are electronic ones, extrapolated to no smearing, with no zero-point, thermal or entropy terms and no spin–orbit coupling. They hold for this slab and coverage, and the slab's size wasn't varied for this case.", "These are differences between minima. No barrier was calculated, nor any decomposition of the ligands, and each gas is the one written molecule, though some would condense or form larger ones."], "values": [{"quantity": "energy to take up the last ligand from its acid", "definition": "[the starting surface] + CH₃OH → [the surface with 1 OCH₃ on its In atom and 1 F fewer] + HF", "eV": {"r²SCAN+rVV10": 0.14, "HSE06-D3(BJ)": 0.09, "rev-vdW-DF2": 0.07, "RPBE": 0.34, "ωB97M-V": 0.11}, "agreement": "The 4 methods with dispersion agree on the sign, and span 0.07 eV, or 50% of r²SCAN+rVV10's value. RPBE, without dispersion, has the same sign as r²SCAN+rVV10."}, {"quantity": "energy for the atom to leave with its ligands", "definition": "[the surface with 1 OCH₃ on its In atom and 1 F fewer] → [the surface without its In atom and 3 F] + InF₂(OCH₃)", "eV": {"r²SCAN+rVV10": 5.01, "HSE06-D3(BJ)": 4.6, "rev-vdW-DF2": 4.01, "RPBE": 2.47, "ωB97M-V": 4.87}, "agreement": "The 4 methods with dispersion agree on the sign, and span 1.00 eV, or 20% of r²SCAN+rVV10's value. RPBE, without dispersion, has the same sign as r²SCAN+rVV10."}, {"quantity": "energy for the atom to leave as its plain halide", "definition": "[the starting surface] → [the surface without its In atom and 3 F] + InF₃", "eV": {"r²SCAN+rVV10": 4.86, "HSE06-D3(BJ)": 4.41, "rev-vdW-DF2": 3.85, "RPBE": 2.49, "ωB97M-V": 4.68}, "agreement": "The 4 methods with dispersion agree on the sign, and span 1.01 eV, or 21% of r²SCAN+rVV10's value. RPBE, without dispersion, has the same sign as r²SCAN+rVV10."}, {"quantity": "energy of the whole removal from this site", "definition": "[the starting surface] + CH₃OH → [the surface without its In atom and 3 F] + InF₂(OCH₃) + HF", "eV": {"r²SCAN+rVV10": 5.15, "HSE06-D3(BJ)": 4.68, "rev-vdW-DF2": 4.08, "RPBE": 2.8, "ωB97M-V": 4.98}, "agreement": "The 4 methods with dispersion agree on the sign, and span 1.07 eV, or 21% of r²SCAN+rVV10's value. RPBE, without dispersion, has the same sign as r²SCAN+rVV10."}, {"quantity": "energy of the whole removal from the bulk crystal", "definition": "[one In atom's share of the bulk crystal] + CH₃OH → InF₂(OCH₃) + HF", "eV": {"r²SCAN+rVV10": 3.96, "HSE06-D3(BJ)": 3.6, "rev-vdW-DF2": 3.17, "RPBE": 2.26, "ωB97M-V": 3.81}, "agreement": "The 4 methods with dispersion agree on the sign, and span 0.79 eV, or 20% of r²SCAN+rVV10's value. RPBE, without dispersion, has the same sign as r²SCAN+rVV10."}, {"quantity": "dimerisation energy of the product", "definition": "2 InF₂(OCH₃) → (InF₂(OCH₃))₂", "eV": {"r²SCAN+rVV10": -2.59, "HSE06-D3(BJ)": -2.42, "rev-vdW-DF2": -2.16, "RPBE": -1.66, "ωB97M-V": -2.59}, "agreement": "The 4 methods with dispersion agree on the sign, and span 0.43 eV, or 17% of r²SCAN+rVV10's value. RPBE, without dispersion, has the same sign as r²SCAN+rVV10."}, {"quantity": "energy to take up the last ligand from another reagent", "definition": "[the starting surface] + Si(CH₃)₃(OCH₃) → [the surface with 1 OCH₃ on its In atom and 1 F fewer] + SiF(CH₃)₃", "eV": {"r²SCAN+rVV10": -0.41, "HSE06-D3(BJ)": -0.42, "rev-vdW-DF2": -0.43, "RPBE": -0.28, "ωB97M-V": -0.41}, "agreement": "The 4 methods with dispersion agree on the sign, and span 0.02 eV, or 5% of r²SCAN+rVV10's value. RPBE, without dispersion, has the same sign as r²SCAN+rVV10."}, {"quantity": "energy of the whole removal from this site by that reagent", "definition": "[the starting surface] + Si(CH₃)₃(OCH₃) → [the surface without its In atom and 3 F] + InF₂(OCH₃) + SiF(CH₃)₃", "eV": {"r²SCAN+rVV10": 4.6, "HSE06-D3(BJ)": 4.18, "rev-vdW-DF2": 3.58, "RPBE": 2.19, "ωB97M-V": 4.46}, "agreement": "The 4 methods with dispersion agree on the sign, and span 1.02 eV, or 22% of r²SCAN+rVV10's value. RPBE, without dispersion, has the same sign as r²SCAN+rVV10."}], "states": {"about": "All of these are r²SCAN+rVV10's, unless a key names another method. An atom's number is its place in the cell, and a bonded neighbour is any atom within about 1.3 times the sum of the covalent radii. A slab's gap and edges are those of the whole thin slab at its k-points, surface states and underside included, so they aren't the material's own. Where a molecule has no bound empty level, its LUMO is a state of its box. The dipole is the whole cell's, and is positive where its positive end is on top. Numbers differ from state to state. Positions are those of the reacting atom, its ligands and their bonded neighbours, or of the atoms around a vacancy, with the vacuum along +z.", "each": [{"state": "the starting surface", "formula": "In₂₄F₇₂", "bonded_neighbours_Å": {"In22": "F41 2.08, F42 2.08, F74 2.09, F86 2.09, F88 2.10, F91 2.13"}, "bonds_that_tie_it_to_the_surface_Å": {"In22": [2.08, 2.08, 2.09, 2.09, 2.1, 2.13]}, "bader_charges_e": {"In22": 2.23}, "gap_eV": {"r²SCAN+rVV10": 4.75, "HSE06-D3(BJ)": 6.19}, "band_edges_from_the_vacuum_eV": {"r²SCAN+rVV10": {"highest_filled": -9.62, "lowest_empty": -4.87}, "HSE06-D3(BJ)": {"highest_filled": -10.73, "lowest_empty": -4.55}}, "dipole_e_Å": -0.01, "positions_Å": "In22 2.01 -0.08 14.93; F41 0.46 1.10 15.64; F42 1.37 0.62 13.08; F74 3.32 1.38 15.64; F86 3.42 -1.03 13.72; F88 0.45 -1.48 14.90; F91 3.22 -1.28 16.20"}, {"state": "the surface with 1 OCH₃ on its In atom and 1 F fewer", "formula": "In₂₄CH₃OF₇₁", "other_starts_relaxed_by_dft_lie_higher_by_eV": [0.24], "bonded_neighbours_Å": {"In22": "F42 2.08, F41 2.09, F86 2.09, F74 2.11, F88 2.12, O96 2.13"}, "bonds_that_tie_it_to_the_surface_Å": {"In22": [2.08, 2.09, 2.09, 2.11, 2.12]}, "ligands'_bonds_to_metal_atoms_Å": ["OCH₃: O96–In22 2.13, O96–In24 2.13"], "rise_from_its_starting_place_Å": 0.01, "bader_charges_e": {"In22": 2.19, "O96": -1.18, "sum over the ligands": -0.6}, "gap_eV": {"r²SCAN+rVV10": 3.01, "HSE06-D3(BJ)": 4.22}, "band_edges_from_the_vacuum_eV": {"r²SCAN+rVV10": {"highest_filled": -7.43, "lowest_empty": -4.42}, "HSE06-D3(BJ)": {"highest_filled": -8.32, "lowest_empty": -4.09}}, "dipole_e_Å": 0.27, "positions_Å": "In22 2.02 -0.08 14.94; In24 4.35 -2.49 14.90; F41 0.45 1.10 15.66; F42 1.37 0.61 13.09; F74 3.29 1.44 15.65; F86 3.48 -0.97 13.73; F88 0.43 -1.48 14.91; O96 3.21 -1.28 16.24; C97 2.74 -1.73 17.51; H98 3.50 -2.34 18.00; H99 2.53 -0.86 18.14; H100 1.83 -2.32 17.40"}, {"state": "CH₃OH", "formula": "CH₄O", "bonded_neighbours_Å": {"H1": "O2 0.96"}, "bader_charges_e": {"H1": 0.56, "O2": -1.11}}, {"state": "HF", "formula": "HF", "bonded_neighbours_Å": {"H1": "F2 0.92"}, "bader_charges_e": {"H1": 0.72, "F2": -0.72}}, {"state": "the surface without its In atom and 3 F", "formula": "In₂₃F₆₉", "other_starts_relaxed_by_dft_lie_higher_by_eV": [0.22, 0.49, 0.71, 0.75], "bonded_neighbours_Å": {"F41": "In21 2.05, In8 2.10", "In21": "F40 1.93, F34 2.05, F41 2.05, F81 2.09, F69 2.09", "F40": "In21 1.93", "F84": "In9 2.07, In23 2.17", "F72": "In20 2.10, In17 2.14", "In23": "F59 2.07, F75 2.09, F68 2.10, F87 2.10, F74 2.15, F84 2.17", "F87": "In23 2.10, In9 2.14", "In9": "F84 2.07, F77 2.09, F82 2.10, F88 2.10, F43 2.10, F87 2.14"}, "gap_eV": {"r²SCAN+rVV10": 3.93, "HSE06-D3(BJ)": 5.39}, "dipole_e_Å": -0.36, "positions_Å": "In9 -5.19 -0.58 14.92; In21 -0.12 1.24 14.42; In23 -7.16 -3.26 14.96; F40 -0.06 1.31 16.34; F41 1.30 0.51 13.12; F72 3.00 3.24 15.85; F84 -6.94 -1.30 14.07; F87 -6.02 -2.05 16.24"}, {"state": "InF₂(OCH₃)", "formula": "InCH₃OF₂", "bonded_neighbours_Å": {"In1": "F3 1.93, F2 1.94, O4 1.96"}, "bader_charges_e": {"In1": 1.95, "F2": -0.71, "F3": -0.69, "O4": -1.11}, "homo_lumo_gap_eV": {"r²SCAN+rVV10": 3.77, "HSE06-D3(BJ)": 4.91}, "positions_Å": "In1 7.67 7.89 8.02; F2 7.62 8.63 9.81; F3 6.42 6.46 7.69; O4 8.94 8.59 6.70; C5 9.83 9.64 7.07; H6 10.38 9.92 6.17; H7 10.55 9.31 7.83; H8 9.31 10.52 7.44"}, {"state": "InF₃", "formula": "InF₃", "bonded_neighbours_Å": {"In1": "F4 1.92, F3 1.92, F2 1.92"}, "bader_charges_e": {"In1": 2.05, "F4": -0.68}}, {"state": "(InF₂(OCH₃))₂", "formula": "In₂C₂H₆O₂F₄", "bonded_neighbours_Å": {"In1": "F3 1.94, F2 1.94, O12 2.11, O4 2.11", "In9": "F11 1.94, F10 1.94, O4 2.11, O12 2.11"}, "bader_charges_e": {"In1": 2.03, "In9": 2.03, "F11": -0.71, "O12": -1.2}}, {"state": "Si(CH₃)₃(OCH₃)", "formula": "SiC₄H₁₂O", "bonded_neighbours_Å": {"Si1": "O14 1.65, C6 1.86, C10 1.87, C2 1.87"}, "bader_charges_e": {"Si1": 3.05, "C10": -0.73, "O14": -1.42}}, {"state": "SiF(CH₃)₃", "formula": "SiC₃H₉F", "bonded_neighbours_Å": {"Si1": "F2 1.61, C11 1.86, C3 1.86, C7 1.86"}, "bader_charges_e": {"Si1": 3.06, "F2": -0.88, "C11": -0.75}}]}, "run_times": ["r²SCAN+rVV10 relaxation in our DFT code, with the learned potential PET-MAD choosing the steps, 13 runs (92 to 100 atoms): 27 to 78 s each on 16 vCPUs (AMD EPYC, AMD EPYC 9755, Intel Xeon).", "r²SCAN+rVV10 single point in our DFT code, with a search for lower electronic states, 13 runs (92 to 100 atoms): 34 to 104 s each on 16 vCPUs (AMD EPYC, AMD EPYC 9755).", "search for low forms with the learned potential PET-MAD and D3(BJ), 5 runs (92 to 100 atoms): 992 to 2,732 s each on 16 vCPUs (AMD EPYC).", "search for low forms with the learned potential PET-MAD and D3(BJ) (96 atoms): 1,426 s on 32 vCPUs (AMD EPYC).", "rev-vdW-DF2 single point in our DFT code, with a search for lower electronic states, 4 runs (92 to 100 atoms): 29 to 76 s each on 16 vCPUs (AMD EPYC, AMD EPYC 9755).", "RPBE single point in our DFT code, with a search for lower electronic states, 4 runs (92 to 100 atoms): 19 to 54 s each on 16 vCPUs (AMD EPYC, AMD EPYC 9755, Intel Xeon).", "HSE06-D3(BJ) single point in our DFT code, with a search for lower electronic states, 2 runs (92 to 96 atoms): 15 s each on one H200.", "ωB97M-V single point in our DFT code, with a search for lower electronic states, 2 runs (92 to 96 atoms): 20 to 52 s each on one H200.", "HSE06-D3(BJ) single point in our DFT code, with a search for lower electronic states (100 atoms): 348 s on 16 vCPUs (Intel Xeon).", "ωB97M-V single point in our DFT code, with a search for lower electronic states (100 atoms): 1,463 s on 16 vCPUs (Intel Xeon).", "search for a molecule's low forms with the learned potential OrbMol-v2, 7 runs (2 to 18 atoms): 9 to 47 s each on 8 vCPUs (AMD EPYC, Intel Xeon).", "r²SCAN+rVV10 relaxation of a molecule in our DFT code, with the learned potential OrbMol-v2 choosing the steps, 7 runs (2 to 18 atoms): 12 to 47 s each on 16 vCPUs (AMD EPYC, Intel Xeon).", "r²SCAN+rVV10 single point of a molecule in our DFT code, with a search for lower electronic states, 6 runs (2 to 18 atoms): 32 to 71 s each on 8 vCPUs (AMD EPYC, Intel Xeon).", "rev-vdW-DF2 single point of a molecule in our DFT code, with a search for lower electronic states, 6 runs (2 to 18 atoms): 18 to 43 s each on 8 vCPUs (AMD EPYC, Intel Xeon).", "RPBE single point of a molecule in our DFT code, with a search for lower electronic states, 6 runs (2 to 18 atoms): 9 to 26 s each on 8 vCPUs (AMD EPYC, Intel Xeon).", "HSE06-D3(BJ) single point of a molecule in our DFT code, with a search for lower electronic states, 4 runs (2 to 14 atoms): 19 to 38 s each on 8 vCPUs (AMD EPYC).", "ωB97M-V single point of a molecule in our DFT code, with a search for lower electronic states, 3 runs (2 to 6 atoms): 58 to 80 s each on 8 vCPUs (AMD EPYC).", "HSE06-D3(BJ) single point in our DFT code, with a search for lower electronic states (92 atoms): 12 s on one H100.", "ωB97M-V single point in our DFT code, with a search for lower electronic states (92 atoms): 25 s on one H100.", "HSE06-D3(BJ) single point of a molecule in our DFT code, with a search for lower electronic states, 2 runs (8 to 16 atoms): 59 to 73 s each on 16 vCPUs (Intel Xeon).", "ωB97M-V single point of a molecule in our DFT code, with a search for lower electronic states, 2 runs (8 to 16 atoms): 166 to 432 s each on 16 vCPUs (Intel Xeon, Intel Xeon 6975P-C).", "r²SCAN+rVV10 single point of a molecule in our DFT code, with a search for lower electronic states (16 atoms): 44 s on 16 vCPUs (AMD EPYC).", "rev-vdW-DF2 single point of a molecule in our DFT code, with a search for lower electronic states (16 atoms): 37 s on 16 vCPUs (Intel Xeon).", "RPBE single point of a molecule in our DFT code, with a search for lower electronic states (16 atoms): 21 s on 16 vCPUs (AMD EPYC).", "HSE06-D3(BJ) single point of a molecule in our DFT code, with a search for lower electronic states (18 atoms): 10 s on one H200.", "ωB97M-V single point of a molecule in our DFT code, with a search for lower electronic states, 2 runs (14 to 18 atoms): 18 to 20 s each on one H200.", "a run of our DFT code that needed more memory (14 atoms): 55 s on 8 vCPUs (AMD EPYC).", "r²SCAN+rVV10 single point of the bulk crystal in our DFT code, with a search for lower electronic states (8 atoms): 4 s on 16 vCPUs (AMD EPYC).", "rev-vdW-DF2 single point of the bulk crystal in our DFT code, with a search for lower electronic states (8 atoms): 5 s on 16 vCPUs (AMD EPYC).", "RPBE single point of the bulk crystal in our DFT code, with a search for lower electronic states (8 atoms): 4 s on 16 vCPUs (AMD EPYC).", "HSE06-D3(BJ) single point of the bulk crystal in our DFT code, with a search for lower electronic states (8 atoms): 83 s on 16 vCPUs (AMD EPYC).", "ωB97M-V single point of the bulk crystal in our DFT code, with a search for lower electronic states (8 atoms): 22 s on one H200."]}